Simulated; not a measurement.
{"formula": "Ba2MoF7", "space_group": "P1", "property": "Bader charges", "method": {"name": "r²SCAN+U (U = 2.7 eV on Mo), with Bader's analysis of the density", "program": "our DFT code", "known_error": "In our tests on over 100 crystals, our DFT code's and VASP's mean charges of an element differed by 0.01 e in the median, and by about 0.3 e at most, in perchlorates, where our DFT code's match a calculation with all the electrons."}, "notes": ["Sites are numbered by element in the order of the structure's list, and are given only where an element's atoms differ by 0.05 e or more.", "A Bader charge is not an oxidation state: in a salt it's usually smaller, and in an alloy it also counts how the atoms share the space.", "Our own script averages the atoms' charges, and gives any maximum of the density on a bond between two like atoms of a non-metal or metalloid to those atoms.", "The remaining notes are on the crystal's structure and ground state.", "The gap in r²SCAN+U may be too narrow, but a U on Mo or W can also open a gap in a crystal that is really a metal.", "r²SCAN+U can choose the wrong magnetic order, or give one to a crystal that really has none."], "caution": "The crystal's structure or ground state is in some doubt; see the notes after the results.", "structure": {"cell": {"a": 7.261, "b": 7.47, "c": 7.714, "alpha": 77.77, "beta": 60.14, "gamma": 63.35}, "sites": [["Ba", "1a", 0, 0, 0], ["Ba", "1a", 0.1771, 0.3248, 0.3223], ["Ba", "1a", 0.4087, 0.3472, 0.7378], ["Ba", "1a", 0.67, 0.5868, -0.0229], ["Mo", "1a", 0.1206, 0.8385, 0.4818], ["Mo", "1a", 0.6154, 0.8421, 0.4876], ["F", "1a", 0.0249, 0.3222, 0.0758], ["F", "1a", 0.0669, 0.3383, 0.7], ["F", "1a", -0.0296, 0.7372, 0.3797], ["F", "1a", 0.2687, 0.9377, 0.1986], ["F", "1a", 0.2629, 0.9505, 0.5835], ["F", "1a", 0.2775, 0.6212, 0.9921], ["F", "1a", 0.3828, 0.5554, 0.395], ["F", "1a", 0.4966, 0.9303, 0.7728], ["F", "1a", 0.6008, 0.248, 0.0007], ["F", "1a", 0.5744, 0.1249, 0.3851], ["F", "1a", 0.722, 0.7802, 0.2015], ["F", "1a", 0.6811, 0.5569, 0.5914], ["F", "1a", 0.8717, 0.1227, 0.5423], ["F", "1a", 0.9925, 0.744, 0.7711]], "relaxed_in": "r²SCAN+U (U = 2.7 eV on Mo)", "starting_structure": "a guess, made by putting other elements into another crystal's structure, and relaxing or resizing it with learned potentials"}, "values": {"mean_charges_e": {"Ba": 1.74, "Mo": 2.13, "F": -0.8}, "charges_of_unlike_sites_e": {"F1": -0.85, "F2": -0.85, "F3": -0.77, "F4": -0.79, "F5": -0.77, "F6": -0.85, "F7": -0.8, "F8": -0.79, "F9": -0.85, "F10": -0.78, "F11": -0.78, "F12": -0.79, "F13": -0.78, "F14": -0.79}, "mean_basin_volumes_Å3": {"Ba": 23.6, "Mo": 12.6, "F": 14.6}}, "ground_state": {"method": "r²SCAN+U", "program": "our DFT code", "energy_above_hull_meV_per_atom": 43, "magnetic_order": "ferrimagnetic", "kind_of_order_is_decided_in_this_method": false}, "notes_on_the_results": {"notes": ["The remaining notes are on the crystal's structure and ground state.", "The crystal's relaxation moved far from the starting structure.", "The crystal's structure is within 0.1 Å of space group Cc.", "Another structure of this formula, one built by analogy with a form of Ba₂MoO₃F₄, in space group Cc too but with its atoms arranged differently, lies 40 meV per atom below the crystal.", "The magnetic order is undecided, since the runs disagree on how the lowest states rank.", "The magnetic order is in doubt, since the runs that ranked the orders may have filled the orbitals differently.", "An earlier run with moments ended about 40 meV per atom below the ground state that is given, in a state of the electrons that the final runs didn't find again. So the crystal's energy is probably too high by about that, and the differences between its magnetic orders are in doubt."]}, "run_times": {"this_property": ["Our DFT code, r²SCAN+U single point with Bader charges (20 atoms, 5×5×5 k-mesh, spin-polarised): 1.8 min on 16 vCPUs (AMD EPYC)."]}}